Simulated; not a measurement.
{"formula": "CuMn2(PO4)2", "space_group": "P-1", "property": "band gap and magnetic moments under pressure", "method": {"name": "r²SCAN+U (U = 1.7 eV on Mn), from cells of slightly less and more volume with the shape and atoms relaxed, at 0 K", "program": "dft", "known_error": "In our tests of r²SCAN on nine mostly stiff crystals without moments, the gap's dE/d ln V was on average 1.0 eV from the measured one and its dE/dP 7 meV per GPa, though a soft crystal's error per GPa can be many times that, and those tests say nothing of a magnet's slopes."}, "notes": ["The remaining notes are on the crystal's structure and ground state.", "r²SCAN+U can choose the wrong magnetic order, or give one to a crystal that really has none."], "caution": "Some of these results are doubtful; see the notes after them.", "structure": {"cell": {"a": 4.818, "b": 5.439, "c": 6.585, "alpha": 72.63, "beta": 86.68, "gamma": 69.2}, "sites": [["Cu", "1a", 0, 0, 0], ["Mn", "2i", 0.2891, 0.2633, 0.3064], ["P", "2i", 0.3663, 0.3369, 0.7805], ["O", "2i", 0.1721, 0.6328, 0.6696], ["O", "2i", 0.235, 0.2222, -0.0057], ["O", "2i", 0.3217, 0.6637, 0.1668], ["O", "2i", 0.3936, 0.1478, 0.6409]], "relaxed_in": "r²SCAN+U (U = 1.7 eV on Mn)", "starting_structure": "a calculated one from the Open Quantum Materials Database"}, "values": {"gap_slope_with_pressure_meV_per_GPa": -10.3, "gap_slope_with_log_volume_eV": 0.85, "least_direct_gap_slope_with_log_volume_eV": 1.19, "log_moment_slope_with_log_volume": 0.05, "hydrostatic_bulk_modulus_GPa": 82.3}, "ground_state": {"method": "r²SCAN+U", "program": "dft", "energy_above_hull_meV_per_atom": 0, "band_gap_eV": 1.04, "magnetic_order": "ferrimagnetic"}, "notes_on_the_results": {"notes": ["With 2% less and more volume (steps of 0.02 in ln V), and the shape and atoms relaxed, in the same magnetic order, the pressure changes by +1.69 and −1.61 GPa, which is a bulk modulus of 82.3 GPa. Each 1% of volume changes a by 0.31%, b by 0.42% and c by 0.25%, and the angles too.", "The r²SCAN+U gap changes by −16 meV when squeezed and by +18 meV when stretched, so dE/d ln V is 0.85 eV and dE/dP is −10.3 meV per GPa.", "The least direct gap changes by −24 meV when squeezed and by +23 meV when stretched, so its dE/d ln V is 1.19 eV and its dE/dP is −14.5 meV per GPa.", "The integral of the spin density's size, which is 0.83 μB per atom, changes by −0.10% when squeezed and by +0.11% when stretched, so d ln m/d ln V is 0.05. The net moment doesn't change.", "A slope of under 1 eV in the volume is within the method's error, so even its sign is unsure.", "The remaining notes are on the crystal's structure and ground state.", "The crystal has moments on Cu, which has no U, and in our tests on such compounds the gap in r²SCAN+U was typically a third of HSE06's."]}, "run_times": {"this_property": ["r²SCAN+U relaxation in a fixed cell, 11 runs (13 atoms, 280 k-points, spin-polarised): from 34 s (3 steps) to 71 s (5 steps) on 16 vCPUs (AMD EPYC), summing to 9.2 min.", "r²SCAN+U single point with band energies, 3 runs (13 atoms, 280 k-points, bands at 110 k-points, spin-polarised): 26 to 42 s each on 16 vCPUs (AMD EPYC), summing to 1.8 min.", "Together these used 2.9 vCPU-hours."]}}